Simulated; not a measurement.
{"series": "H on As's site in different crystals", "what_changes": "the host, in order of its band gap", "about": "These values are gathered from the members' own records, and the series may have further members that aren't given here. A pair of members is compared in the methods that have both. The methods disagree on it if two put it in opposite orders, each by more than any stated margin, and it's otherwise too close to tell if one is within that margin. Signs are counted likewise. A percentage is null where the mean size is within the margin. Agreement between methods doesn't show that they're right.", "quantities": [{"quantity": "the donor level, at which it stops being positive, in eV below the conduction-band bottom", "methods_and_checks": ["Each member is one guest atom in a supercell at one k-point, corrected for the cell's size, and usually by a larger cell in r²SCAN, which in narrow gaps has four. With VASP its structures were searched for in PBEsol and relaxed in r²SCAN, with rVV10 where that is named. The hybrids HSE06 and DD-RSH-CAM, in our DFT code, start mainly from those and from each other's, and r²SCAN's levels are set against HSE06's band edges, so the three aren't independent. Spin–orbit coupling is left out. Where an element has several sites, members may be on different ones. A value that isn't settled is left out, and the members' own records have further doubts. On 104 measured levels r²SCAN was 14% of the gap off on average, which passed our mark. It missed on 3d metals on a site and in Ge. On 105 measured levels HSE06 was 13% of the gap off on average, which passed our mark. It missed on 3d metals on a site, on interstitials and in Ge. On 98 measured levels DD-RSH-CAM was 16% of the gap off on average, which passed our mark. It missed on 3d metals on a site, on interstitials, in Ge, on single acceptors, on interstitial hydrogen and on 3d metals. The tests of the method as it's run here weren't blind: the calculation, and our rules for which values count, were refined after results on those cases had been seen, though nothing was fitted to them. In earlier blind tests against measurement, all three passed our mark on hydrogen and missed it on single donors, and r²SCAN passed it on 3d metals and missed it on single acceptors. A level in the gap is never negative, so the tally of signs says nothing here."], "members": [{"member": "InAs (F-43m)", "note": "It is (+2/0) in r²SCAN+rVV10. It isn't settled in HSE06 and DD-RSH-CAM.", "r²SCAN+rVV10": 0.1}, {"member": "In3AlAs4 (P-43m)", "note": "It is (+2/0) in each method.", "r²SCAN+rVV10": 0.65, "HSE06": 0.55, "DD-RSH-CAM": 0.7}, {"member": "GaAs (F-43m)", "note": "It is (+2/0) in each method.", "r²SCAN": 0.87, "HSE06": 0.78, "DD-RSH-CAM": 1.05}, {"member": "Al2SbAs (P-4m2)", "note": "It is (+2/0) in each method.", "r²SCAN+rVV10": 0.96, "HSE06": 0.93, "DD-RSH-CAM": 1.01}, {"member": "Ga7AlAs8 (F-43m)", "note": "It is (+2/0) in each method.", "r²SCAN": 0.93, "HSE06": 0.85, "DD-RSH-CAM": 1.12}, {"member": "Al4Sb3As (P-43m)", "note": "It is (+2/0) in each method.", "r²SCAN+rVV10": 0.92, "HSE06": 0.86, "DD-RSH-CAM": 0.93}, {"member": "Ga3AlAs4 (P-43m)", "note": "It is (+2/0) in each method.", "r²SCAN": 1.05, "HSE06": 0.98, "DD-RSH-CAM": 1.26}, {"member": "BAs (F-43m)", "note": "It isn't settled in r²SCAN.", "HSE06": 1.39, "DD-RSH-CAM": 1.4}, {"member": "Al8SbAs7 (F-43m)", "note": "It is (+2/0) in each method.", "r²SCAN": 1.02, "HSE06": 1.05, "DD-RSH-CAM": 1.12}, {"member": "GaAlAs2 (P-4m2)", "note": "It is (+2/0) in each method.", "r²SCAN": 1.18, "HSE06": 1.13, "DD-RSH-CAM": 1.31}, {"member": "AlAs (F-43m)", "note": "It is (+2/0) in each method.", "r²SCAN": 1.18, "HSE06": 1.19, "DD-RSH-CAM": 1.28}, {"member": "InAl3As4 (P-43m)", "note": "It is (+2/0) in each method.", "r²SCAN": 1.45, "HSE06": 1.43, "DD-RSH-CAM": 1.51}], "agreement": {"margin": 0.05, "all methods": {"on_each_member's_sign": {"agree": 11, "disagree": 0}, "on_each_pair's_order": {"agree": 43, "disagree": 3, "too_close_to_tell": 9}}, "DD-RSH-CAM against HSE06": {"on_each_member's_sign": {"agree": 11, "disagree": 0}, "on_each_pair's_order": {"agree": 44, "disagree": 3, "too_close_to_tell": 8}, "mean_difference": 0.141, "mean_absolute_difference_as_percent_of_the_mean_size": 13.9, "mean_absolute_difference_in_changes_between_members_as_percent_of_their_mean_size": 35.4}, "r²SCAN against HSE06": {"on_each_member's_sign": {"agree": 7, "disagree": 0}, "on_each_pair's_order": {"agree": 19, "disagree": 0, "too_close_to_tell": 2}, "mean_difference": 0.0386, "mean_absolute_difference_as_percent_of_the_mean_size": 4.7, "mean_absolute_difference_in_changes_between_members_as_percent_of_their_mean_size": 21.2}, "r²SCAN+rVV10 against HSE06": {"on_each_member's_sign": {"agree": 3, "disagree": 0}, "on_each_pair's_order": {"agree": 2, "disagree": 0, "too_close_to_tell": 1}, "mean_difference": 0.0633, "mean_absolute_difference_as_percent_of_the_mean_size": 8.1, "mean_absolute_difference_in_changes_between_members_as_percent_of_their_mean_size": 18.4}}}, {"quantity": "the acceptor level, at which it turns negative, in eV above the valence-band top", "methods_and_checks": ["Each member is one guest atom in a supercell at one k-point, corrected for the cell's size, and usually by a larger cell in r²SCAN, which in narrow gaps has four. With VASP its structures were searched for in PBEsol and relaxed in r²SCAN, with rVV10 where that is named. The hybrids HSE06 and DD-RSH-CAM, in our DFT code, start mainly from those and from each other's, and r²SCAN's levels are set against HSE06's band edges, so the three aren't independent. Spin–orbit coupling is left out. Where an element has several sites, members may be on different ones. A value that isn't settled is left out, and the members' own records have further doubts. On 104 measured levels r²SCAN was 14% of the gap off on average, which passed our mark. It missed on 3d metals on a site and in Ge. On 105 measured levels HSE06 was 13% of the gap off on average, which passed our mark. It missed on 3d metals on a site, on interstitials and in Ge. On 98 measured levels DD-RSH-CAM was 16% of the gap off on average, which passed our mark. It missed on 3d metals on a site, on interstitials, in Ge, on single acceptors, on interstitial hydrogen and on 3d metals. The tests of the method as it's run here weren't blind: the calculation, and our rules for which values count, were refined after results on those cases had been seen, though nothing was fitted to them. In earlier blind tests against measurement, all three passed our mark on hydrogen and missed it on single donors, and r²SCAN passed it on 3d metals and missed it on single acceptors. A level in the gap is never negative, so the tally of signs says nothing here."], "members": [{"member": "InAs (F-43m)", "note": "None is counted, though there may be one, in r²SCAN+rVV10. It isn't settled in HSE06 and DD-RSH-CAM."}, {"member": "In3AlAs4 (P-43m)", "note": "None was found in each method."}, {"member": "GaAs (F-43m)", "note": "It is (0/−2) in each method.", "r²SCAN": 1.02, "HSE06": 1.08, "DD-RSH-CAM": 1.09}, {"member": "Al2SbAs (P-4m2)", "note": "It is (0/−2) in HSE06 and DD-RSH-CAM.", "r²SCAN+rVV10": 1.3, "HSE06": 1.29, "DD-RSH-CAM": 1.31}, {"member": "Ga7AlAs8 (F-43m)", "note": "It is (0/−2) in each method.", "r²SCAN": 1.09, "HSE06": 1.13, "DD-RSH-CAM": 1.16}, {"member": "Al4Sb3As (P-43m)", "note": "It is (0/−2) in HSE06.", "r²SCAN+rVV10": 1.08, "HSE06": 1.09, "DD-RSH-CAM": 1.1}, {"member": "Ga3AlAs4 (P-43m)", "note": "It is (0/−2) in each method.", "r²SCAN": 1.15, "HSE06": 1.2, "DD-RSH-CAM": 1.29}, {"member": "BAs (F-43m)", "r²SCAN": 0.93, "HSE06": 1.03, "DD-RSH-CAM": 1.1}, {"member": "Al8SbAs7 (F-43m)", "r²SCAN": 1.54, "HSE06": 1.55, "DD-RSH-CAM": 1.61}, {"member": "GaAlAs2 (P-4m2)", "note": "It is (0/−2) in each method.", "r²SCAN": 1.32, "HSE06": 1.35, "DD-RSH-CAM": 1.44}, {"member": "AlAs (F-43m)", "r²SCAN": 1.72, "HSE06": 1.7, "DD-RSH-CAM": 1.78}, {"member": "InAl3As4 (P-43m)", "r²SCAN": 1.52, "HSE06": 1.56, "DD-RSH-CAM": 1.6}], "agreement": {"margin": 0.05, "all methods": {"on_each_member's_sign": {"agree": 10, "disagree": 0}, "on_each_pair's_order": {"agree": 38, "disagree": 0, "too_close_to_tell": 7}}, "DD-RSH-CAM against HSE06": {"on_each_member's_sign": {"agree": 10, "disagree": 0}, "on_each_pair's_order": {"agree": 38, "disagree": 0, "too_close_to_tell": 7}, "mean_difference": 0.05, "mean_absolute_difference_as_percent_of_the_mean_size": 3.9, "mean_absolute_difference_in_changes_between_members_as_percent_of_their_mean_size": 13.8}, "r²SCAN against HSE06": {"on_each_member's_sign": {"agree": 8, "disagree": 0}, "on_each_pair's_order": {"agree": 25, "disagree": 0, "too_close_to_tell": 3}, "mean_difference": -0.0387, "mean_absolute_difference_as_percent_of_the_mean_size": 3.3, "mean_absolute_difference_in_changes_between_members_as_percent_of_their_mean_size": 13.5}, "r²SCAN+rVV10 against HSE06": {"on_each_member's_sign": {"agree": 2, "disagree": 0}, "on_each_pair's_order": {"agree": 1, "disagree": 0}, "mean_difference": 0.0, "mean_absolute_difference_as_percent_of_the_mean_size": 0.8, "mean_absolute_difference_in_changes_between_members_as_percent_of_their_mean_size": 10.0}}}, {"quantity": "formation energy from the elements at 0 K, with the Fermi level in mid-gap, in eV", "methods_and_checks": ["The guest comes from its element at 0 K, and any atom that it replaces returns to its own, so no compound limits their chemical potentials. The Fermi level is in the middle of HSE06's gap, and each method has its own lowest charge there. The elements have r²SCAN's structures and magnetic orders in each method, but for weak moments and moves worth under 0.05 eV, and any change that r²SCAN found in a larger supercell is added in each. Unless it's noted otherwise, the r²SCAN and rev-vdW-DF2 values are VASP's, shifted by our DFT code's difference from it on single points in r²SCAN. The HSE06 value comes from the same code and supercells as its levels, with no dispersion forces. The rev-vdW-DF2 value comes from single points in VASP on r²SCAN's structures and spins, at each charge within 0.5 eV of the lowest in r²SCAN. HSE06's and rev-vdW-DF2's formation energies haven't been checked against measurements."], "members": [{"member": "InAs (F-43m)", "r²SCAN+rVV10": 2.45, "rev-vdW-DF2": 2.1}, {"member": "In3AlAs4 (P-43m)", "r²SCAN+rVV10": 2.58, "HSE06": 2.53, "rev-vdW-DF2": 2.0}, {"member": "GaAs (F-43m)", "r²SCAN": 3.35, "HSE06": 3.38, "rev-vdW-DF2": 2.79}, {"member": "Al2SbAs (P-4m2)", "r²SCAN+rVV10": 3.39, "HSE06": 3.4, "rev-vdW-DF2": 2.82}, {"member": "Ga7AlAs8 (F-43m)", "r²SCAN": 3.34, "HSE06": 3.35, "rev-vdW-DF2": 2.75}, {"member": "Al4Sb3As (P-43m)", "r²SCAN+rVV10": 3.79, "HSE06": 3.81, "rev-vdW-DF2": 3.19}, {"member": "Ga3AlAs4 (P-43m)", "r²SCAN": 3.41, "HSE06": 3.39, "rev-vdW-DF2": 2.78}, {"member": "BAs (F-43m)", "r²SCAN": 4.45, "HSE06": 4.82, "rev-vdW-DF2": 4.29}, {"member": "Al8SbAs7 (F-43m)", "r²SCAN": 3.36, "HSE06": 3.33, "rev-vdW-DF2": 2.78}, {"member": "GaAlAs2 (P-4m2)", "r²SCAN": 3.41, "HSE06": 3.41, "rev-vdW-DF2": 2.78}, {"member": "AlAs (F-43m)", "r²SCAN": 3.89, "HSE06": 3.87, "rev-vdW-DF2": 3.27}, {"member": "InAl3As4 (P-43m)", "r²SCAN": 3.27, "HSE06": 3.28, "rev-vdW-DF2": 2.68}], "agreement": {"margin": 0.1, "all methods": {"on_each_member's_sign": {"agree": 12, "disagree": 0}, "on_each_pair's_order": {"agree": 36, "disagree": 0, "too_close_to_tell": 22}}, "HSE06 against rev-vdW-DF2": {"on_each_member's_sign": {"agree": 11, "disagree": 0}, "on_each_pair's_order": {"agree": 34, "disagree": 0, "too_close_to_tell": 21}, "mean_difference": 0.585, "mean_absolute_difference_as_percent_of_the_mean_size": 20.0, "mean_absolute_difference_in_changes_between_members_as_percent_of_their_mean_size": 7.2}, "r²SCAN against rev-vdW-DF2": {"on_each_member's_sign": {"agree": 8, "disagree": 0}, "on_each_pair's_order": {"agree": 13, "disagree": 0, "too_close_to_tell": 15}, "mean_difference": 0.545, "mean_absolute_difference_as_percent_of_the_mean_size": 18.1, "mean_absolute_difference_in_changes_between_members_as_percent_of_their_mean_size": 27.1}, "r²SCAN+rVV10 against rev-vdW-DF2": {"on_each_member's_sign": {"agree": 4, "disagree": 0}, "on_each_pair's_order": {"agree": 5, "disagree": 0, "too_close_to_tell": 1}, "mean_difference": 0.525, "mean_absolute_difference_as_percent_of_the_mean_size": 20.8, "mean_absolute_difference_in_changes_between_members_as_percent_of_their_mean_size": 17.7}}}]}